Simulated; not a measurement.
{"subject": "Diffusion of one P adatom on bare β-Si₃N₄(0001)", "series": ["Adatoms on bare β-Si₃N₄(0001), in which the adatom changes", "P adatoms on bare faces of compounds and semiconductors, in which the substrate changes"], "substrate": "The cell has H₁₈N₆₀Si₄₅ and one adatom, in 13.16 × 13.16 Å at 120°, and is 22.8 Å high. The slab was cut from the bulk crystal, with five atomic planes. Its lowest layers are held at the bulk's places, and their cut bonds are capped with H. Its top was annealed with the learned potential PET-MAD-S 1.6, and r²SCAN+rVV10 then chose among several forms. Its lattice constants are r²SCAN+rVV10's. This is the cleaved face, whose threefold Si and twofold N atoms have states in the gap. The crystal's own narrow channels run straight through the slab, to its held back. So a structure in which the slab's atoms have moved far can count some of that gain as binding. The clean slab was relaxed in each semilocal method, also from one random shake, which found nothing lower by over 0.02 eV.", "method": {"r²SCAN+rVV10": "Plane-wave PAW in the DFT code, with a cutoff of 510 eV (the middle of a smooth one), 2 × 2 k-points centred on Γ, Gaussian smearing of 0.01 eV extrapolated to zero, and a dipole correction. Spin is collinear, with a free moment. Each site and saddle is converged to 0.03 eV/Å on DFT's own forces, and each saddle's DFT curvature along its path is negative or nearly zero, unless a doubt says otherwise. Forces had an SCF tolerance of 1e-6 eV an atom, which is looser than the default. Each energy had the default, and the program's search for lower electronic states.", "rev-vdW-DF2": "Converged in the same way in the same cell, with a cutoff of 510 eV. Its points began at r²SCAN+rVV10's, and it had no search of its own for other sites or paths.", "PBEsol": "Converged in the same way in the same cell, with a cutoff of 510 eV. Its points began at r²SCAN+rVV10's, and it had no search of its own for other sites or paths.", "HSE06+D3(BJ)": "Single points on r²SCAN+rVV10's structures, at 510 eV, with the search for lower electronic states. D3 has its published weights, under which its coefficients can jump along a path, so the barriers are HSE06's without it. Only each route's highest saddle was repeated.", "search": "The learned potential PET-MAD-S v1.6.0, corrected to this case's 193 r²SCAN+rVV10 points, proposed the structures. From 17 unlike places it found 25 sites and traced 37 paths between sites. Exchange with the surface's atoms isn't covered. Every energy here is DFT's, but which sites a saddle joins, and the stability of each point in other directions, rest on that corrected potential. Routes that stop at a minimum beneath the surface weren't sought.", "left_out": "The energies have no zero-point or thermal part, and no spin–orbit coupling. The cell is neutral, and the surface has no defects but those named."}, "known_errors": ["Against 87 measured barriers on flat faces, mostly of metals, r²SCAN+rVV10's median error is 26% (0.08 eV), more often too high than too low, which misses our mark of 20%. Between cases that share an adatom or a substrate and differ by over 0.1 eV, it has the right order in 169 of 186 pairs, with a mean error of 47% of the mean difference. The measurements have errors too, and those of different laboratories sometimes differ severalfold. Only 9 of them aren't on metals (Ge(001), Si(001), TiO2(110), graphene), and there the median error is 31% (0.09 eV), or 26% in PBEsol.", "Against 26 measured adsorption energies of metal atoms, nearly all on metals, r²SCAN+rVV10's median error is 26% (0.53 eV; always guessing the measured median gives 15%), and it binds too strongly in 21. That misses our mark of 10%.", "A harder search from other starts, begun on another potential, was made for 19 random cases of this sort (4 slower ones, on the less symmetric faces above all, had not ended, and may do worse). It changed 1 of 18 barriers by over 0.03 eV (+0.12 eV), and 3 more had a value in only one of the searches. Rearranged structures are only met by chance, and it met one over 0.1 eV below the usual search's lowest in 4 of those cases. In one its lowest site was 0.1 eV (3%) lower.", "Thicker or wider slabs of this sort weren't tried with an adatom."], "meanings": "An adsorption energy is from the clean slab and the free atom, and is negative where the atom binds. A barrier for hopping is the highest saddle on the lowest route that was found from the adatom's lowest site to a copy of it, less that site's energy. A structure counts as rearranged, and not as a site, if an atom of the slab has left its place, or if the adatom lies over 2 Å below where it would touch the slab from above (by covalent radii).", "doubts": ["Some of these results are doubtful; see the notes after them."], "energies_eV": {"barrier for hopping, in the easiest direction": {"r²SCAN+rVV10": 1.747, "rev-vdW-DF2": 1.954, "HSE06": 1.969}, "adsorption energy": {"r²SCAN+rVV10": -3.934, "rev-vdW-DF2": -4.113, "PBEsol": -4.524, "HSE06+D3(BJ)": -4.153}}, "not_found": ["PBEsol lacks a value where it didn't converge on such a point near the leading method's."], "agreement_between_methods": ["The barrier for hopping spans 0.222 eV among these 3 methods, or 12% of their mean size.", "The adsorption energy spans 0.590 eV among these 4 methods, or 14% of their mean size.", "They agree on the sign of each energy that more than one of them gives."], "rates_per_second": {"about": "At 25, 100, 250 and 400 °C, for crossing one copy of that saddle from the site that its barrier counts from, by transition-state theory with no tunnelling or recrossing. Every method takes r²SCAN+rVV10's prefactors, which treat the adatom alone, on a held slab, as a quantum harmonic oscillator. The prefactors haven't been checked against measurements, and an error of 0.1 eV in a barrier changes a rate 49-fold at 25 °C and 5.6-fold at 400 °C.", "hopping, in the easiest direction": {"prefactor": "3.2e13, 2.9e13, 2.8e13, 2.7e13 (from vibrations of 10.2, 11.5 and 12.5 THz at the site, and 4.2 and 13.6 THz across the saddle)", "r²SCAN+rVV10": "9.3e-17, 7.5e-11, 4.1e-4, 2.2e0", "rev-vdW-DF2": "3.0e-20, 1.2e-13, 4.1e-6, 6.3e-2", "HSE06": "1.6e-20, 7.5e-14, 3.0e-6, 4.9e-2", "fastest_over_slowest": "5.7e3, 1.0e3, 1.4e2, 46"}}, "routes_in_r²SCAN+rVV10": {"barrier for hopping, in the easiest direction": "Routes of this height span the whole plane. On the corrected potential one of them has 9 moves, of 0.3, 0.7, 1.3, 0.2, 0.7, 1.7, 2.4, 0.7 and 0.7 Å, and advances by (0.0, -7.6) Å. A move of under 0.3 Å is the surface's own rearrangement, such as a dimer's flip."}, "sites_and_saddles_in_r²SCAN+rVV10": {"lowest site": {"nearest_neighbours_A": "2 N at 1.81, 1 Si at 2.28", "height_over_the_clean_slab's_outermost_atom_A": 0.69, "most_displaced_atom_of_the_slab": "Si, by 1.33 Å, with its neighbours 1 N at 1.67, 1 N at 1.68, 1 N at 1.70 Å", "adatom's_Bader_charge_e": 0.74, "adatom's_Hirshfeld_moment_muB": 0.0, "cell's_moment_muB": 1.0, "highest_filled_and_lowest_empty_level_at_the_sampled_k_points_from_the_vacuum_eV": {"r²SCAN+rVV10": [-5.92, -3.91], "HSE06+D3(BJ)": [-6.3, -3.62]}, "atoms_around_the_adatom_A": "P 0.00 0.00 0.00; N 0.60 -1.38 -1.00; N -1.41 0.74 -0.87; Si 1.40 1.47 -1.03; Si -2.51 -0.53 -1.14; N 1.03 0.73 -2.53; Si 1.54 -0.91 -2.44; Si -0.29 -2.84 -1.10; N -2.15 -2.15 -0.93; N 1.15 3.13 -0.67; Si -2.23 1.65 -2.36; N 3.15 1.67 -1.03; N 3.25 -0.77 -2.29; N -3.26 0.23 -2.44"}, "saddle of the hop": {"energy_over_the_lowest_site_eV": 1.747, "nearest_neighbours_A": "1 N at 1.71", "height_over_the_clean_slab's_outermost_atom_A": 1.17, "most_displaced_atom_of_the_slab": "Si, by 0.42 Å", "adatom's_Bader_charge_e": 0.72, "adatom's_Hirshfeld_moment_muB": 1.47, "cell's_moment_muB": 3.0, "highest_filled_and_lowest_empty_level_at_the_sampled_k_points_from_the_vacuum_eV": {"r²SCAN+rVV10": [-5.57, -4.17], "HSE06+D3(BJ)": [-5.94, -3.86]}, "adatom's_rough_share_of_the_motion_along_the_path": 0.93, "atoms_around_the_adatom_A": "P 0.00 0.00 0.00; N 0.23 0.88 -1.44; Si -0.40 2.52 -1.36; Si 0.70 0.01 -2.88; N 0.02 -1.55 -2.83; N -2.18 2.26 -1.20; Si -3.01 0.81 -1.63; N -2.18 -2.53 -1.40; N -2.32 -0.10 -2.89; Si -1.71 -1.74 -2.80; N 2.43 -0.20 -2.88; N 1.97 -2.96 -1.39; Si 3.59 -0.09 -1.63; Si 1.04 -2.95 -2.79"}, "other site 1": {"energy_over_the_lowest_site_eV": 0.167, "nearest_neighbours_A": "1 N at 1.82, 1 N at 1.83, 1 Si at 2.18", "height_over_the_clean_slab's_outermost_atom_A": 0.94, "most_displaced_atom_of_the_slab": "Si, by 1.35 Å, with its neighbours 1 N at 1.70, 1 N at 1.73, 1 N at 1.76, 1 P at 2.18, 1 Si at 2.43 Å", "adatom's_Bader_charge_e": 0.72, "adatom's_Hirshfeld_moment_muB": 0.0, "cell's_moment_muB": 1.0, "highest_filled_and_lowest_empty_level_at_the_sampled_k_points_from_the_vacuum_eV": {"r²SCAN+rVV10": [-5.74, -3.44]}, "atoms_around_the_adatom_A": "P 0.00 0.00 0.00; N 1.11 1.21 -0.80; N -1.10 -0.74 -1.25; Si 0.31 -1.73 -1.29; Si 0.38 2.64 -1.39; Si 2.71 0.98 -1.41; N 1.09 -1.43 -2.78; Si -2.14 -0.35 -2.60; N -0.75 2.39 -2.64; N 0.86 -3.40 -1.27; N 3.55 -0.37 -1.17; N -3.14 1.05 -2.53; Si 0.53 -0.54 -4.11"}, "other site 2": {"energy_over_the_lowest_site_eV": 0.426, "nearest_neighbours_A": "1 N at 1.64, 1 Si at 2.32", "height_over_the_clean_slab's_outermost_atom_A": 0.86, "most_displaced_atom_of_the_slab": "Si, by 0.81 Å", "adatom's_Bader_charge_e": 0.6, "adatom's_Hirshfeld_moment_muB": 0.0, "cell's_moment_muB": 1.0, "highest_filled_and_lowest_empty_level_at_the_sampled_k_points_from_the_vacuum_eV": {"r²SCAN+rVV10": [-5.8, -4.12]}, "atoms_around_the_adatom_A": "P 0.00 0.00 0.00; N 0.52 -1.06 -1.14; Si 0.15 2.03 -1.12; N -1.49 2.20 -1.10; Si 1.37 -0.25 -2.55; N 0.77 1.36 -2.61; Si -0.29 -3.05 -1.37; N -3.20 -1.42 -1.10; N -1.11 -2.41 -2.70; N 0.93 3.67 -0.86; N 3.08 -0.07 -2.45; N 1.10 -3.86 -0.79; Si -3.97 -0.03 -1.33; Si -2.41 2.36 -2.49"}, "other site 3": {"energy_over_the_lowest_site_eV": 0.979, "nearest_neighbours_A": "1 N at 1.84, 1 N at 1.89, 1 Si at 2.33, 1 Si at 2.49", "height_over_the_clean_slab's_outermost_atom_A": 0.92, "most_displaced_atom_of_the_slab": "Si, by 1.23 Å, with its neighbours 1 N at 1.65, 1 N at 1.73, 1 N at 1.84, 1 P at 2.33 Å", "adatom's_Bader_charge_e": 0.66, "adatom's_Hirshfeld_moment_muB": 0.0, "cell's_moment_muB": 1.0, "highest_filled_and_lowest_empty_level_at_the_sampled_k_points_from_the_vacuum_eV": {"r²SCAN+rVV10": [-5.57, -3.73]}, "atoms_around_the_adatom_A": "P 0.00 0.00 0.00; N -0.42 1.68 -0.62; N 1.49 0.15 -1.15; Si -1.57 -1.15 -1.28; Si 1.07 1.75 -1.40; N -0.75 -0.95 -2.79; N -3.05 -0.43 -1.19; N -1.00 -2.90 -1.25; Si 2.18 -0.73 -2.55; Si -1.40 2.94 -1.32; Si -0.11 -2.53 -2.70; N 1.59 -2.33 -2.53; N 1.63 2.58 -2.70"}}, "clean_surface": {"band_edges_on_a_Γ_centred_3x3_mesh_from_the_vacuum_eV": {"r²SCAN+rVV10": [-6.19, -3.34], "HSE06+D3(BJ)": [-6.75, -3.02]}, "the_same_at_the_k_points_of_the_adatom's_runs,_which_can_miss_the_edges": {"r²SCAN+rVV10": [-6.19, -3.35], "HSE06+D3(BJ)": [-6.75, -3.03]}}, "free_atom": {"moment_muB": {"r²SCAN+rVV10": 3.0, "rev-vdW-DF2": 3.0, "PBEsol": 3.0, "HSE06+D3(BJ)": 3.0}}, "notes_on_the_results": {"doubts": ["The search in r²SCAN+rVV10 ended with a site or path that DFT hadn't converged and that might change a barrier.", "The search in r²SCAN+rVV10 stopped at its limit of paths or time, with rival routes untraced, so a barrier may be too high, and the direction that is called the easiest is only the easiest that was found.", "r²SCAN+rVV10 converged on a lower saddle than the one given, which the search's last paths don't include, so it may have missed a lower route.", "At the other site 2 an atom far from the adatom has moved by 0.7 Å, so its energy probably depends on the cell's size.", "In r²SCAN+rVV10 and HSE06+D3(BJ) the spin differs between a site and its saddle. The barrier assumes that it changes freely, and a crossing of the two states elsewhere on the path could lie higher."]}, "run_times": ["r²SCAN+rVV10 relaxation of a clean slab (123 atoms): 97 s on 16 vCPUs (AMD EPYC).", "search for sites and paths on the learned potential PET-MAD-S v1.6.0 (124 atoms): 2,783 s on 16 vCPUs (AMD EPYC).", "r²SCAN+rVV10 single points that steer the search in the DFT code, 13 runs (124 atoms): 192 to 655 s each on 16 vCPUs (AMD EPYC, AMD EPYC 9755, Intel Xeon, Intel Xeon 6975P-C).", "search for sites and paths on the learned potential PET-MAD-S v1.6.0, corrected to the DFT points so far, 6 runs (124 atoms): 10,608 to 23,218 s each on 16 vCPUs (AMD EPYC, Intel Xeon).", "r²SCAN+rVV10 single points that steer the search in the DFT code, 16 runs (124 atoms): 14 to 33 s each on one H100.", "r²SCAN+rVV10 points that settle a minimum, and its search for lower states, in the DFT code, 8 runs (124 atoms): 58 to 107 s each on one H100.", "r²SCAN+rVV10 points that settle a saddle, and its search for lower states, in the DFT code, 7 runs (124 atoms): 101 to 196 s each on one H100.", "r²SCAN+rVV10 single point of a clean slab, with the search for lower states, in the DFT code (123 atoms): 93 s on 16 vCPUs (AMD EPYC).", "r²SCAN+rVV10 states of a free atom in the DFT code (1 atoms): 63 s on 8 vCPUs (AMD EPYC).", "r²SCAN+rVV10 single point of a clean slab, for its band edges, in the DFT code (123 atoms): 9 s on one H200.", "r²SCAN+rVV10 single points for the adatom's vibrations in the DFT code, 2 runs (124 atoms): 25 s each on one H100.", "rev-vdW-DF2 relaxation of a clean slab, 2 runs (123 atoms): 43 to 146 s each on 16 vCPUs (AMD EPYC).", "rev-vdW-DF2 single point of a clean slab, with the search for lower states, in the DFT code (123 atoms): 86 s on 16 vCPUs (AMD EPYC).", "rev-vdW-DF2 states of a free atom in the DFT code (1 atoms): 55 s on 8 vCPUs (AMD EPYC 9755).", "rev-vdW-DF2 points that settle a saddle, and its search for lower states, in the DFT code (124 atoms): 81 s on one H100.", "rev-vdW-DF2 points that settle a minimum, and its search for lower states, in the DFT code, 2 runs (124 atoms): 37 to 45 s each on one H100.", "PBEsol relaxation of a clean slab, 2 runs (123 atoms): 29 to 96 s each on 16 vCPUs (AMD EPYC).", "PBEsol single point of a clean slab, with the search for lower states, in the DFT code (123 atoms): 79 s on 16 vCPUs (AMD EPYC).", "PBEsol states of a free atom in the DFT code (1 atoms): 15 s on 8 vCPUs (AMD EPYC).", "PBEsol points that settle a saddle, and its search for lower states, in the DFT code (124 atoms): 54 s on one H100.", "PBEsol points that settle a minimum, and its search for lower states, in the DFT code, 2 runs (124 atoms): 32 to 35 s each on one H100.", "HSE06+D3(BJ) single point of a clean slab, with the search for lower states, in the DFT code (123 atoms): 34 s on one H100.", "HSE06+D3(BJ) states of a free atom in the DFT code (1 atoms): 77 s on 8 vCPUs (Intel Xeon).", "HSE06+D3(BJ) single point of a clean slab, for its band edges, in the DFT code (123 atoms): 9 s on one H100.", "HSE06+D3(BJ) single points, with the search for lower states, in the DFT code (124 atoms): 72 s on one H100."]}